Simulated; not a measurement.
{"formula": "Mg4ZnIn4", "space_group": "I4/mmm", "property": "orbital make-up of the electronic states", "method": {"name": "r²SCAN, with Löwdin's projections of the states", "program": "our DFT code", "known_error": "In our tests on 61 crystals, our DFT code and VASP agreed within 0.05 eV on a centre and 1 point on a share nine times in ten, but another choice of orbitals often changes a share by 10 to 60% of itself, and typically moves a centre by 0.1 eV, or by 0.3 for an early metal's d and 0.7 for a metal's p."}, "notes": ["Our DFT code projects the states on free atoms' orbitals, made orthogonal by Löwdin's method, and our own script averages over energy, so counts and shares are approximate.", "A shell's centre is the mean energy of the middle 80% of its filled states, over all its element's atoms, and its marks are the means around their 10% and 90% points. Its count includes its share of the bonds, so a formally empty shell has one too.", "In our tests against measurement (in arXiv:1505.05245 and arXiv:2007.11150), r²SCAN put the d states of Zn and Cd 1.6 to 3.2 eV too high.", "Energies are from the Fermi level, and states are counted down to −17 eV. A shell may have gaps between its marks, so its centre is a mean and needn't be a level. Weight in a distant band can pull a mark far out, and the centre too.", "Densities of states are of both spins, and are converged to about 5%, except beside narrow peaks and in dips. Those at the Fermi level are averaged over about 0.1 eV, so beside a steep edge they take in its tail.", "The rest of the states lies in shells that aren't named, such as most elements' outer s, or in no orbital, as between the atoms. Most metals' empty p shells aren't projected on, so their neighbours' counts and shares take in part of that weight.", "These states are calculated without spin–orbit coupling, which would split In 5p."], "values": {"filled_shells": {"Zn 3d": {"electrons_per_atom": 10.0, "centre_eV": -7.51, "lower_mark_eV": -7.6, "upper_mark_eV": -7.4}, "In 5s": {"electrons_per_atom": 1.5, "centre_eV": -5.21, "lower_mark_eV": -8.5, "upper_mark_eV": -1.3}, "In 5p": {"electrons_per_atom": 2.6, "centre_eV": -3.16, "lower_mark_eV": -7.1, "upper_mark_eV": -0.6}}, "states_at_the_fermi_level_per_eV_per_atom": 0.39, "mean_states_per_eV_per_atom_in_ranges_from_the_fermi_level": {"−1.5 to 0 eV": 0.36, "−0.3 to 0 eV": 0.38, "0 to 0.3 eV": 0.38, "0 to 1.5 eV": 0.39}, "shares_at_the_fermi_level_percent": {"In 5p": 50, "In 5s": 14, "the rest": 36}, "states_at_the_fermi_level_per_eV_per_atom_of_its_element": {"Zn 3d": 0.008, "In 5s": 0.13, "In 5p": 0.44}}, "structure": {"cell": {"a": 9.513, "c": 4.399}, "sites": [["Mg", "8h", 0.3385, 0.3385, 0], ["Zn", "2a", 0, 0, 0], ["In", "8i", 0.3215, 0, 0]], "relaxed_in": "r²SCAN", "starting_structure": "a calculated one from the Alexandria database"}, "ground_state": {"method": "r²SCAN", "program": "our DFT code", "energy_above_hull_meV_per_atom": 71, "magnetic_order": "none"}, "notes_on_the_results": {"notes": ["Within 1.5 eV of the Fermi level the density of states, per eV and atom and averaged over about 0.1 eV, is highest (0.43) at the upper end of that range. Within 1.5 eV of the Fermi level it is lowest (0.34) at −0.80 eV."]}, "run_times": {"this_property": ["Our DFT code, r²SCAN single point with density of states (9 atoms, 9×9×9 k-mesh, 17×17×17 k-mesh for the density of states): 28 s on 16 vCPUs (AMD EPYC)."]}}